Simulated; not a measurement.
{"formula": "Na3SnSiO4(BO3)", "space_group": "P2_1/m", "property": "band gap", "method": {"name": "HSE06, without phonons or spin–orbit coupling, but for the values that name the coupling", "program": "dft", "known_error": "In our tests on crystals other than halides to which it gave 4 to 6 eV, HSE06 missed 14 measured band gaps by 0.4 eV on average, nearly always too narrow, and 28 edges of absorption by as much, either way."}, "notes": ["The change that spin–orbit coupling makes to the gap is from HSE06 made self-consistent with it."], "structure": {"cell": {"a": 5.281, "b": 6.677, "c": 8.987, "beta": 91.56}, "sites": [["Na", "2e", 0.2337, 0.25, 0.0803], ["Na", "4f", 0.2538, 0.5065, 0.7509], ["Sn", "2e", 0.7831, 0.25, 0.6603], ["Si", "2e", 0.2837, 0.25, 0.4243], ["B", "2e", 0.7214, 0.25, 0.9394], ["O", "2e", 0.1394, 0.25, 0.5811], ["O", "2e", 0.5239, 0.25, 0.8298], ["O", "2e", 0.591, 0.25, 0.4613], ["O", "2e", 0.6814, 0.25, 0.0851], ["O", "2e", 0.9599, 0.25, 0.8746], ["O", "4f", 0.2087, 0.0579, 0.3211]], "relaxed_in": "r²SCAN", "starting_structure": "a calculated one from the Materials Project"}, "values": {"band_gap_eV": 4.9, "gap_type": "direct", "valence_top_at": "Γ", "conduction_bottom_at": "Γ", "least_direct_gap_eV": 4.9, "band_gap_with_spin_orbit_eV": 4.9, "least_direct_gap_with_spin_orbit_eV": 4.9}, "ground_state": {"method": "r²SCAN", "program": "dft", "energy_above_hull_meV_per_atom": 0, "band_gap_eV": 3.81, "band_gap_with_spin_orbit_eV": 3.81, "magnetic_order": "none"}, "run_times": {"this_property": ["HSE06 single point with band energies (26 atoms, 24 k-points, bands at 4 k-points): 39 s on 16 vCPUs (Intel Xeon).", "HSE06 single point (26 atoms, 18 k-points): 17 s on 16 vCPUs (Intel Xeon).", "HSE06+SOC single point (26 atoms, 18 k-points): 2.5 min on 16 vCPUs (Intel Xeon).", "Together these used 55 vCPU-minutes."]}}